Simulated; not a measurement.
{"formula": "Pd7SnSi2", "space_group": "I4/mmm", "property": "orbital make-up of the electronic states", "method": {"name": "r²SCAN, with Löwdin's projections of the states", "program": "our DFT code", "known_error": "In our tests on 61 crystals, our DFT code and VASP agreed within 0.05 eV on a centre and 1 point on a share nine times in ten, but another choice of orbitals often changes a share by 10 to 60% of itself, and typically moves a centre by 0.1 eV, or by 0.3 for an early metal's d and 0.7 for a metal's p."}, "notes": ["Our DFT code projects the states on free atoms' orbitals, made orthogonal by Löwdin's method, and our own script averages over energy, so counts and shares are approximate.", "A shell's centre is the mean energy of the middle 80% of its filled states, over all its element's atoms, and its marks are the means around their 10% and 90% points. Its count includes its share of the bonds, so a formally empty shell has one too.", "Energies are from the Fermi level, and states are counted down to −12 eV, or −17 for Sn 5s, Sn 5p and Si 3p. A shell may have gaps between its marks, so its centre is a mean and needn't be a level. Weight in a distant band can pull a mark far out, and the centre too.", "Densities of states are of both spins, and are converged to about 5%, except beside narrow peaks and in dips. Those at the Fermi level are averaged over about 0.1 eV, so beside a steep edge they take in its tail.", "The rest of the states lies in shells that aren't named, such as most elements' outer s, or in no orbital, as between the atoms. Most metals' empty p shells aren't projected on, so their neighbours' counts and shares take in part of that weight.", "These states are calculated without spin–orbit coupling, which would split Sn 5p."], "structure": {"cell": {"a": 3.975, "c": 19.686}, "sites": [["Pd", "2a", 0, 0, 0], ["Pd", "4d", 0, 0.5, 0.25], ["Pd", "8g", 0, 0.5, 0.105], ["Sn", "2b", 0, 0, 0.5], ["Si", "4e", 0, 0, 0.1747]], "relaxed_in": "r²SCAN", "starting_structure": "a calculated one from the Alexandria database"}, "values": {"filled_shells": {"Pd 4d": {"electrons_per_atom": 9.3, "centre_eV": -3.56, "lower_mark_eV": -5.6, "upper_mark_eV": -1.8}, "Sn 5s": {"electrons_per_atom": 1.4, "centre_eV": -7.98, "lower_mark_eV": -9.6, "upper_mark_eV": -1.5}, "Sn 5p": {"electrons_per_atom": 2.6, "centre_eV": -4.13, "lower_mark_eV": -6.1, "upper_mark_eV": -0.7}, "Si 3p": {"electrons_per_atom": 2.7, "centre_eV": -4.57, "lower_mark_eV": -6.4, "upper_mark_eV": -1.1}}, "states_at_the_fermi_level_per_eV_per_atom": 0.3, "mean_states_per_eV_per_atom_in_ranges_from_the_fermi_level": {"−1.5 to 0 eV": 0.4, "−0.3 to 0 eV": 0.31, "0 to 0.3 eV": 0.3, "0 to 1.5 eV": 0.36}, "shares_at_the_fermi_level_percent": {"Pd 4d": 41, "Si 3p": 22, "Sn 5p": 14, "Sn 5s": 2, "the rest": 20}, "states_at_the_fermi_level_per_eV_per_atom_of_its_element": {"Pd 4d": 0.18, "Sn 5s": 0.059, "Sn 5p": 0.43, "Si 3p": 0.33}}, "ground_state": {"method": "r²SCAN", "program": "our DFT code", "energy_above_hull_meV_per_atom": 17, "magnetic_order": "none"}, "notes_on_the_results": {"notes": ["Within 1.5 eV of the Fermi level the density of states, per eV and atom and averaged over about 0.1 eV, is highest (0.88) at the lower end of that range. Within 1.5 eV of the Fermi level it is lowest (0.19) at −0.50 eV."]}, "run_times": {"this_property": ["Our DFT code, r²SCAN single point with density of states (10 atoms, 9×9×9 k-mesh, 17×17×17 k-mesh for the density of states): 29 s on 16 vCPUs (AMD EPYC)."]}}